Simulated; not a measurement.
{"material": "amorphous Ta₅₇Ga₃₁Hf₁₂ oxide", "family": "optical oxide films and glasses", "design": {"base": "Ta", "second": "Hf", "second_percent": 12, "third": "Ga", "third_percent": 31, "fourth": null, "fourth_percent": 0}, "nominal_atomic_percent": {"Ga": 9.9, "Hf": 3.83, "O": 68.05, "Ta": 18.21}, "method": "One cell of this glass, which learned potentials quenched from the melt and DFT then relaxed. One cell's values scatter about the glass's. Springs kept the hot anions from pairing. So fast a quench leaves more disorder than a real glass has, and the composition may really crystallise or unmix. VASP then calculated the cells in r²SCAN+rVV10 at one k-point, without spin. A cell counts as relaxed if no force is over 0.15 eV/Å. A learned potential proposes how the ions follow a strain or a field, and directions in which it slides are pinned. That can leave one cell's modulus a fifth too high. The moduli are Voigt's averages, an upper bound. Neighbours are counted within 1.32 times the cation's usual distance to its three nearest anions, and their means are over the cations. The mean bond length averages each kind of bond's median. The formation energy is from the elements' crystals and molecules, whose runs had their own cutoff and k-meshes, with no correction. The electrons' responses are plain r²SCAN's. The spectrum is of independent electrons on a finer mesh, with the empty bands raised by HSE06's shift. Tauc's line is fitted where α is 30,000 to 200,000 per cm, and no gap is given where it ends well below the cells' lowest transitions. The index is at 633 nm, from ε∞ in a finite field, with that spectrum's dispersion.", "check_against_measurements": {"summary": "Against measurements on dense films and bulk glasses of oxides and oxynitrides, this method's mean error, and its root-mean-square error in a change, were: density 1% low and 5% (45 cases); Young's modulus 18% low and 21% (29 cases); index 1% high and 3% (34 cases); dielectric constant κ 3% low and 37% (76 cases); Tauc gap 13% low and 23% (31 cases, and 1 with no value). Over amorphous materials of all sorts, they were 1% high and 2% for 50 bond lengths, and 1% high and 13% for 53 coordination numbers. No formation energy or thermal conductivity was compared.", "properties": {"density": {"bar": "met", "least_change_taken_as_resolved": "12%"}, "Young's modulus": {"bar": "missed, with an error in a change of 21% (23% among films), against a bar of 11% and 64% for predicting no change", "least_change_taken_as_resolved": "26%"}, "refractive index": {"bar": "missed, with an error in a change of 4.1% among films, against a bar of 3.5% and 19% for predicting no change", "least_change_taken_as_resolved": "7%"}, "dielectric constant κ": {"bar": "missed, with an error in a change of 37% (45% among films), against a bar of 15% and 90% for predicting no change", "least_change_taken_as_resolved": "57%"}, "Tauc gap": {"bar": "missed, with an error in a change of 23%, against a bar of 9% and 39% for predicting no change", "least_change_taken_as_resolved": "26%"}, "mean bond length": {"bar": "missed, with an error in a change of 2.7% among films, against a bar of 2% and 22% for predicting no change", "least_change_taken_as_resolved": "4%"}, "mean coordination number": {"bar": "missed, with an error in a change of 13% (15% among films), against a bar of 10% and 69% for predicting no change", "least_change_taken_as_resolved": "17%"}}}, "atoms_in_the_cell": {"Ga": 10, "Hf": 4, "O": 68, "Ta": 18}, "density_g_per_cm3": 7.041, "youngs_modulus_gpa": 91.492, "mean_coordination": 5.344, "mean_bond_length_angstrom": 1.965, "formation_energy_ev_per_atom": -2.825, "static_dielectric_constant": 14.243, "refractive_index": 2.006, "tauc_gap_ev": 4.78, "bulk_modulus_gpa": 62.637, "shear_modulus_gpa": 36.406, "electronic_dielectric_constant": 3.883, "hse06_gap_between_levels_at_gamma_ev": 4.712, "failures": [], "structure_from_the_learned_potential": {"cubic_cell_side_angstrom": 11.176, "positions_angstrom": {"Ga": [[0.89, 9.283, 8.82], [5.122, 8.061, 5.35], [5.83, 1.358, 3.115], [1.247, 1.595, 2.923], [10.021, 10.826, 10.488], [1.859, 6.393, 3.235], [7.467, 5.246, 8.721], [2.257, 7.135, 6.382], [8.483, 2.73, 3.764], [8.419, 10.789, 3.754]], "Hf": [[5.049, 6.289, 2.421], [5.282, 9.773, 1.96], [10.605, 6.765, 7.773], [10.9, 5.029, 4.863]], "O": [[6.525, 4.705, 10.332], [0.866, 5.946, 9.224], [3.528, 9.392, 0.983], [1.088, 1.195, 7.584], [5.196, 9.852, 5.792], [6.701, 4.031, 7.587], [0.785, 8.97, 2.697], [3.566, 5.154, 9.881], [2.88, 2.558, 2.591], [6.467, 4.906, 1.84], [4.867, 2.126, 4.441], [3.812, 0.584, 10.59], [9.206, 5.69, 8.727], [6.304, 6.703, 8.765], [4.023, 7.083, 6.375], [9.728, 7.155, 0.935], [0.005, 6.397, 3.202], [7.999, 10.868, 8.382], [4.565, 0.478, 2.043], [10.646, 10.478, 8.762], [11.149, 10.58, 6.081], [4.076, 7.99, 9.715], [6.958, 1.704, 10.582], [9.602, 4.112, 3.798], [8.8, 3.651, 0.587], [3.227, 10.179, 8.232], [10.785, 7.988, 9.549], [0.418, 4.861, 0.259], [7.186, 2.346, 2.357], [0.014, 2.564, 2.027], [1.811, 4.774, 4.226], [5.513, 7.036, 0.588], [1.946, 9.753, 10.244], [7.225, 3.026, 5.093], [5.212, 8.122, 3.377], [4.933, 2.898, 0.731], [1.803, 3.559, 8.11], [5.9, 1.25, 7.133], [2.437, 10.065, 5.622], [10.93, 3.416, 9.541], [8.437, 7.315, 3.636], [2.011, 7.744, 4.571], [9.251, 1.137, 4.049], [10.264, 1.385, 10.862], [5.805, 10.003, 0.035], [9.435, 8.503, 7.253], [9.667, 1.373, 7.344], [9.223, 9.646, 2.579], [9.508, 6.246, 5.957], [10.429, 8.457, 4.692], [1.1, 8.271, 7.349], [6.634, 10.807, 3.202], [10.743, 3.675, 6.39], [1.019, 0.06, 3.946], [5.51, 10.435, 8.845], [6.816, 7.528, 5.823], [3.437, 1.081, 6.462], [4.507, 4.831, 3.709], [10.991, 9.885, 0.466], [0.835, 5.97, 6.463], [4.127, 3.78, 6.139], [8.347, 10.346, 10.957], [1.882, 0.412, 1.413], [8.415, 9.986, 5.516], [1.708, 2.259, 4.807], [2.131, 2.851, 10.991], [1.356, 7.639, 0.549], [3.157, 6.379, 2.032]], "Ta": [[1.53, 9.728, 1.054], [3.953, 9.889, 10.051], [9.911, 7.924, 2.682], [3.42, 1.822, 0.802], [8.583, 7.88, 5.56], [6.823, 3.537, 0.676], [4.617, 10.947, 7.12], [5.036, 6.418, 10.066], [0.019, 6.743, 10.953], [6.997, 11.144, 10.015], [1.831, 4.345, 9.728], [5.891, 2.961, 6.324], [3.402, 3.536, 4.391], [10.546, 3.073, 0.366], [11.064, 2.623, 7.82], [0.915, 9.384, 4.63], [9.431, 10.647, 7.141], [1.685, 0.668, 5.877]]}}, "structure_relaxed_by_dft": {"cubic_cell_side_angstrom": 11.072, "positions_angstrom": {"Ga": [[1.043, 9.336, 8.54], [5.12, 7.956, 5.303], [5.794, 1.406, 3.242], [1.183, 1.591, 3.006], [9.97, 10.613, 10.506], [1.868, 6.43, 3.063], [7.382, 5.173, 8.488], [2.311, 6.918, 6.272], [8.41, 2.724, 3.648], [8.395, 10.808, 3.749]], "Hf": [[5.124, 6.209, 2.371], [5.269, 9.736, 2.012], [10.533, 6.721, 7.647], [10.783, 5.005, 4.726]], "O": [[6.471, 4.619, 10.117], [0.881, 5.895, 9.099], [3.476, 9.289, 1.077], [0.941, 1.23, 7.634], [5.218, 9.736, 5.763], [6.728, 3.904, 7.316], [0.878, 8.926, 2.801], [3.559, 5.018, 9.77], [2.82, 2.575, 2.607], [6.499, 4.834, 1.748], [4.597, 1.99, 4.496], [3.716, 0.552, 10.539], [9.126, 5.655, 8.552], [6.227, 6.646, 8.579], [4.07, 6.973, 6.4], [9.606, 7.075, 0.86], [0.016, 6.426, 3.141], [7.82, 10.639, 8.256], [4.518, 0.53, 2.063], [10.539, 10.386, 8.734], [0.053, 10.529, 6.135], [3.939, 7.84, 9.684], [6.851, 1.681, 10.379], [9.317, 4.238, 3.741], [8.76, 3.53, 0.544], [2.95, 9.978, 8.251], [10.884, 7.97, 9.355], [0.454, 4.851, 0.227], [7.101, 2.275, 2.246], [0.031, 2.703, 2.162], [1.826, 4.826, 4.127], [5.566, 6.941, 0.526], [1.828, 9.674, 10.261], [7.003, 2.467, 4.874], [5.2, 8.054, 3.331], [4.852, 2.915, 0.663], [1.672, 3.552, 7.993], [5.734, 1.114, 7.148], [2.659, 10.164, 5.746], [10.683, 3.393, 9.475], [8.468, 7.401, 3.483], [2.17, 7.688, 4.512], [9.377, 1.214, 3.889], [10.366, 1.25, 10.961], [5.7, 9.883, 0.057], [9.38, 8.439, 7.144], [9.444, 1.371, 7.302], [9.123, 9.702, 2.516], [9.5, 6.246, 5.814], [10.401, 8.507, 4.608], [1.105, 8.301, 6.945], [6.588, 10.744, 3.241], [10.484, 3.673, 6.263], [1.179, 0.031, 4.049], [5.274, 10.232, 8.748], [6.809, 7.373, 5.683], [3.327, 1.257, 6.725], [4.604, 4.751, 3.684], [10.773, 9.52, 0.638], [0.858, 5.836, 6.388], [4.075, 3.774, 6.118], [8.226, 10.273, 10.828], [1.771, 0.432, 1.479], [8.364, 9.947, 5.447], [1.604, 2.361, 4.85], [1.974, 2.781, 10.926], [1.349, 7.516, 0.699], [3.245, 6.239, 1.945]], "Ta": [[1.519, 9.652, 1.13], [3.835, 9.723, 10.062], [9.968, 8.06, 2.491], [3.371, 1.825, 0.836], [8.546, 7.849, 5.379], [6.797, 3.444, 0.583], [4.348, 10.735, 7.033], [5.024, 6.301, 9.931], [0.038, 6.729, 10.817], [6.843, 10.995, 9.865], [1.803, 4.289, 9.637], [5.743, 2.755, 6.241], [3.346, 3.584, 4.355], [10.543, 3.01, 0.409], [10.813, 2.671, 7.741], [1.031, 9.278, 4.82], [9.323, 10.527, 7.125], [1.669, 0.805, 5.949]]}}, "run_times": ["melt and quench on the learned potential PET-MAD-S 1.6, 2 runs (100 atoms): 7,880 to 9,189 s each on 4 vCPUs (AMD EPYC).", "r²SCAN+rVV10 relaxation in VASP, 6 runs (97 to 101 atoms): 719 to 5,386 s each on 16 vCPUs (AMD EPYC, Intel Xeon).", "r²SCAN response to a field in VASP, 4 runs (97 to 100 atoms): 1,917 to 2,925 s each on 16 vCPUs (AMD EPYC, Intel Xeon).", "r²SCAN+rVV10 force constants in VASP, 4 runs (97 to 100 atoms): 1,024 to 1,489 s each on 16 vCPUs (AMD EPYC, Intel Xeon).", "r²SCAN+rVV10 elastic constants in VASP, 6 runs (97 to 101 atoms): 1,831 to 3,089 s each on 16 vCPUs (AMD EPYC, Intel Xeon).", "HSE06 levels in VASP, 4 runs (97 to 100 atoms): 267 to 425 s each on 16 vCPUs (AMD EPYC, Intel Xeon).", "r²SCAN optical spectrum in VASP, 4 runs (97 to 100 atoms): 642 to 1,072 s each on 16 vCPUs (AMD EPYC, Intel Xeon).", "melt and quench on the learned potential PET-MAD-S 1.6 (with VASP's single points, to correct its pressure), 4 runs (97 to 101 atoms): 6,097 to 8,387 s each on 4 vCPUs (AMD EPYC, Intel Xeon).", "r²SCAN response to a field in VASP (again, by damped steps, as the Born charges had missed their sum rule) (97 atoms): 3,124 s on 16 vCPUs (AMD EPYC)."]}